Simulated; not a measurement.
{"site": "a vacancy of O", "place": "0.8 Å into the amorphous Si₄O₅N₂ from interface 1, Si(001) under Si₄O₅N₂", "stack": "Si₄O₅N₂ on Si(001)", "model": "The clean cell has 236 atoms and is 11.5 × 11.5 Å in the plane. It repeats 18 Å of Si and 11 Å of amorphous Si₄O₅N₂, with no vacuum. In the plane the Si has r²SCAN's lattice constant (a = 5.444 Å). The film is one small, fully bonded network of about 2.4 g/cm³, which stands in for the glass. The channel's atoms with one, two and three bonds to O or N number 4, 4 and 1 at interface 1, and 4, 5 and 3 at interface 2. The cell is one of 48 networks that were annealed by switching bonds under a model of springs, with six H atoms on chosen sorts of site. The learned potential PET-MAD relaxed the lowest, and r²SCAN chose among eight for a low energy, a clean gap, a small field in the channel and a usual density. The cell was aged until 47 anneals and pushes with PET-MAD proposed nothing that r²SCAN put 0.01 eV lower. r²SCAN then relaxed its atoms and its period. A real interface has many local structures, and this is only one.", "method": "Plane-wave PAW DFT in our DFT code, with waves that fade out about a cutoff of 510 eV and end at 561, the one k-point (¼, ¼, ¼) and 0.01 eV of Gaussian smearing. A model of springs sketched routes for this step, with its possible partners and the sides from which they meet. PET-MAD and another learned potential followed those, and proposed 4 routes. The meta-GGA r²SCAN took a single point at each one's top, and relaxed the ends of each, with all atoms free in a fixed lattice. It ran a climbing-image nudged elastic band of five inner images on 1 of them. The screened hybrid HSE06 then relaxed that route's ends and band again. The values in the double range-separated hybrid HISS are single points on HSE06's structures. The values in r²SCAN+rVV10 and the GGA RPBE are single points on r²SCAN's structures. The periodic images of each stage's fitted dipole are removed by this study's own model of layered dielectrics. Every functional's start, top and end were solved with a search for lower electronic states. This is one step at one site of one model, and another mechanism can be lower. The energies have no vibrations, tunnelling or temperature.", "known_errors": "Against 10 measured activation energies of H₂'s reaction with dangling bonds and of the H's loss, with zero-point terms, HSE06 was 0.35 eV off on average (16% of their size). That missed our marks, but beat predicting no change between like cases. The others' mean misses were: HISS 0.36 eV (17%), r²SCAN 0.39 eV (18%). At the Si and Ge of a channel, its barriers counted from H₂ in the gas were on average 0.33 eV too low (21%), and its energies to free an H atom 0.48 eV too high (18%). Some of the measured barriers count from H₂ dissolved in the oxide, which could move that first error by 0.1 eV (6%) either way. Those are all in Si, SiGe, SiC or SiO₂, and no other material's, passivant's or step's energy was checked. In 162 cases drawn at random, a wider search from another seed found a top over 0.1 eV lower in r²SCAN for 11, by up to 1.05 eV (65% of its barrier). In 124 cases, VASP's r²SCAN barrier on the same structures differed by 0.01 eV on average (0.9%). A site alone was relaxed once from the clean stack's structure, with no search for lower forms. ", "notes": ["The path was begun for the named step, so a more direct one between these ends can be much lower.", "In HSE06 and r²SCAN the step between the relaxed ends differs from its name, as Si117–Si157 is parted at both ends."], "conventions": "The reaction energy is the end's less the start's. Each is this route's own local minimum, with the reactants or the products side by side, and their lowest form can lie well under it. Atoms keep their numbers in the clean stack, but for added ones and the site's own H, which follow those, and z runs across the layers. Each near atom is given in one periodic image, so a bond may cross the cell's edge. An IAO charge is an atom's charge in our DFT code's intrinsic atomic orbitals.", "bonds_in_HSE06": {"broken": ["H237–H238"], "formed": ["Si117–H238", "Si157–H237"]}, "barrier_eV": {"HSE06": 0.7, "HISS": 0.73, "r²SCAN": 0.69, "r²SCAN+rVV10": 0.7, "RPBE": 0.72}, "reverse_barrier_eV": {"HSE06": 2.91, "HISS": 3.24, "r²SCAN": 2.77, "r²SCAN+rVV10": 2.7, "RPBE": 2.57}, "reaction_energy_eV": {"HSE06": -2.21, "HISS": -2.5, "r²SCAN": -2.08, "r²SCAN+rVV10": -1.99, "RPBE": -1.86}, "eV over the neutral site alone and H₂ in the gas": {"start": {"HSE06": 0.44, "HISS": 0.39, "r²SCAN": 0.39, "r²SCAN+rVV10": 0.29, "RPBE": 0.76}, "top": {"HSE06": 1.14, "HISS": 1.12, "r²SCAN": 1.08, "r²SCAN+rVV10": 1.0, "RPBE": 1.47}, "end": {"HSE06": -1.77, "HISS": -2.11, "r²SCAN": -1.68, "r²SCAN+rVV10": -1.7, "RPBE": -1.1}}, "agreement_of_the_functionals": {"spread_of_the_barrier": "0.04 eV, or 6% of HSE06's barrier", "all_give_the_reaction_energy_one_sign": true}, "paths": {"HSE06": {"distance_along_it_angstrom": [0.0, 0.46, 0.99, 1.76, 2.63, 3.46, 4.24], "uncorrected_energy_eV": [0.0, 0.03, 0.22, 0.7, -1.12, -2.06, -2.21], "lengths_angstrom": {"Si117–Si157": [2.72, 2.77, 2.88, 3.2, 3.41, 3.84, 4.01], "Si117–H238": [3.14, 2.91, 2.64, 2.27, 1.57, 1.46, 1.46], "Si157–H237": [2.41, 2.44, 2.19, 1.78, 1.5, 1.47, 1.46], "H237–H238": [0.75, 0.75, 0.77, 0.91, 1.6, 1.8, 1.88]}}, "r²SCAN": {"distance_along_it_angstrom": [0.0, 0.85, 1.66, 2.4, 3.01, 3.91, 4.44], "uncorrected_energy_eV": [0.0, 0.18, 0.69, -0.74, -1.68, -2.06, -2.08], "lengths_angstrom": {"Si117–Si157": [2.73, 2.86, 3.18, 3.33, 3.66, 3.97, 4.0], "Si117–H238": [3.14, 2.67, 2.27, 1.64, 1.48, 1.46, 1.46], "Si157–H237": [2.44, 2.21, 1.79, 1.52, 1.48, 1.46, 1.46], "H237–H238": [0.75, 0.76, 0.93, 1.55, 1.79, 1.86, 1.89]}}}, "hydrogen's_vibrations_in_r²SCAN": {"moving_atoms_with_all_others_held": ["H237", "H238"], "harmonic_modes_per_cm": {"start": [274, 444, 489, 578, 619, 4294], "top": ["843i", 625, 938, 997, 1554, 1989], "end": [647, 739, 813, 889, 2299, 2327], "H₂ in the gas": [4437]}, "zero_point_energy_to_add_eV": {"barrier": {"H": -0.037, "D": -0.026}, "top_over_H₂_in_the_gas": {"H": 0.1, "D": 0.07}, "reverse_barrier": {"H": -0.1, "D": -0.071}, "reaction_energy": {"H": 0.063, "D": 0.045}}}, "rates": {"about": "Estimates as (kT/h) exp(−barrier/kT), with any zero-point term above, and with no entropy or tunnelling. They are for atoms that already lie as at that end, so the supply of a reactant isn't in them. A barrier under 0.15 eV has none, nor has a path with no top between its ends, or an end that is held or that lies over a dip. The isotope ratio is from the harmonic partition functions of the modes above. An error of 0.1 eV is a factor of 18 at 125 °C, and of 6 at 400 °C.", "forward at 125 °C": {"log10_per_second": {"HSE06": 4.5, "HISS": 4.1, "r²SCAN": 4.7, "r²SCAN+rVV10": 4.5, "RPBE": 4.3}, "spread_in_decades": 0.6, "rate_over_that_with_D_for_every_moving_H": 2.3}, "forward at 400 °C": {"log10_per_second": {"HSE06": 8.2, "HISS": 8.0, "r²SCAN": 8.3, "r²SCAN+rVV10": 8.2, "RPBE": 8.0}, "spread_in_decades": 0.3, "rate_over_that_with_D_for_every_moving_H": 2.1}, "reverse at 125 °C": {"log10_per_second": {"HSE06": -22.7, "HISS": -26.8, "r²SCAN": -20.9, "r²SCAN+rVV10": -20.0, "RPBE": -18.3}, "spread_in_decades": 8.5, "rate_over_that_with_D_for_every_moving_H": 2.6}, "reverse at 400 °C": {"log10_per_second": {"HSE06": -7.9, "HISS": -10.4, "r²SCAN": -6.8, "r²SCAN+rVV10": -6.3, "RPBE": -5.3}, "spread_in_decades": 5.1, "rate_over_that_with_D_for_every_moving_H": 1.9}}, "electrons_in_HSE06": {"gap of Si, eV": 1.13, "start": {"iao_charges": {"H237": 0.04, "H238": -0.01, "Si157": 1.32, "Si117": 0.52}}, "top": {"iao_charges": {"H237": -0.05, "H238": 0.06, "Si157": 1.53, "Si117": 0.39}, "localised orbitals over the valence edge of Si": [{"eV": -0.65, "spin": "both", "filling": 1.0, "largest_shares": {"Si117": 0.11, "H238": 0.06, "Si103": 0.05, "H237": 0.05}}]}, "end": {"iao_charges": {"H237": -0.18, "H238": -0.11, "Si157": 1.48, "Si117": 0.68}}}, "ends_in_HSE06": {"start": [{"atom": "H237", "bonds_angstrom": {"H238": 0.749}}, {"atom": "H238", "bonds_angstrom": {"H237": 0.749}}, {"atom": "Si157", "bonds_angstrom": {"O185": 1.619, "O202": 1.642, "N134": 1.765}, "bond_angles_degrees": [100.7, 103.2, 110.9]}, {"atom": "Si117", "bonds_angstrom": {"O187": 1.634, "Si103": 2.438, "Si108": 2.593}, "bond_angles_degrees": [93.7, 100.5, 111.3]}], "end": [{"atom": "H237", "bonds_angstrom": {"Si157": 1.459}}, {"atom": "H238", "bonds_angstrom": {"Si117": 1.463}}, {"atom": "Si157", "bonds_angstrom": {"H237": 1.459, "O185": 1.611, "O202": 1.62, "N134": 1.728}, "bond_angles_degrees": [104.2, 105.5, 106.7, 110.4, 113.6, 116.8]}, {"atom": "Si117", "bonds_angstrom": {"H238": 1.463, "O187": 1.636, "Si103": 2.338, "Si108": 2.368}, "bond_angles_degrees": [98.6, 105.4, 108.6, 111.6, 113.0, 118.0]}]}, "near_atoms_in_HSE06_angstrom": {"start": {"H238": [0.54, 1.01, -0.2], "H237": [0.43, 1.49, 0.36], "Si157": [0.42, -0.69, 1.39], "Si117": [-0.64, -1.83, -0.85], "O199": [-2.03, 0.82, -0.75], "O202": [-0.28, 0.46, 2.33], "N134": [2.18, -0.48, 1.34], "O185": [0.23, -2.0, 2.32], "Si115": [-1.3, 1.95, -1.8], "H119": [2.97, -0.25, -1.49], "O188": [-2.97, 0.37, 1.56], "Si100": [0.92, 1.73, -2.76], "O187": [-0.83, -3.22, -0.02], "Si182": [-3.46, 0.66, 0.05], "Si103": [0.97, -2.09, -2.66], "Si180": [3.06, 1.08, 1.45], "O222": [3.15, 1.78, -0.02], "Si118": [3.02, -2.01, 0.79], "Si112": [2.96, -1.76, -1.54], "O231": [0.76, 3.58, 0.93], "N136": [-1.07, 3.51, -1.13], "Si154": [-1.13, 0.7, 3.71], "Si109": [2.89, 2.44, -1.51], "Si178": [-0.68, 4.11, 0.41], "Si108": [-2.69, -1.92, -2.43], "O191": [2.46, 2.34, 2.4], "Si171": [1.1, -3.32, 2.63], "N129": [2.38, -3.52, 1.5], "Si176": [1.63, 3.78, 2.28], "Si165": [-0.97, -4.54, 0.9]}, "top, those over 0.1 Å from the start": {"H238": [0.0, 0.0, 0.0], "H237": [0.35, 0.78, 0.3], "Si157": [0.57, -0.47, 1.54], "Si117": [-0.72, -1.9, -1.02], "O202": [-0.2, 0.56, 2.5], "N134": [2.28, -0.42, 1.39], "O185": [0.24, -1.9, 2.18], "H119": [2.88, -0.25, -1.53], "Si103": [0.95, -2.17, -2.73], "Si180": [3.16, 1.15, 1.46], "Si154": [-1.16, 0.76, 3.81], "Si108": [-2.73, -1.98, -2.51]}, "end, those over 0.1 Å from the start": {"H238": [-0.63, -0.85, -0.85], "H237": [0.0, 0.2, 0.58], "Si157": [0.66, -0.32, 1.77], "Si117": [-0.87, -2.17, -1.44], "O202": [0.12, 0.59, 3.0], "N134": [2.37, -0.36, 1.53], "O185": [0.27, -1.84, 2.12], "H119": [2.79, -0.24, -1.59], "O188": [-2.84, 0.37, 1.55], "O187": [-0.94, -3.2, -0.17], "Si103": [1.01, -2.27, -2.83], "Si180": [3.24, 1.19, 1.51], "O222": [3.25, 1.79, 0.0], "Si118": [3.06, -1.91, 0.85], "Si112": [2.86, -1.73, -1.5], "Si154": [-1.13, 0.82, 4.0], "Si108": [-2.88, -2.08, -2.69], "O191": [2.59, 2.45, 2.41], "Si171": [1.06, -3.18, 2.55], "Si165": [-1.0, -4.48, 0.81]}}, "run_times": ["r²SCAN relaxation in our DFT code (236 atoms): 60 s on 16 vCPUs (AMD EPYC).", "r²SCAN single point with a search for lower states in our DFT code, 5 runs (235 to 237 atoms): 93 to 597 s each on 16 vCPUs (AMD EPYC, Intel Xeon).", "sketches of the reaction's routes from a model of springs: 3 s on 2 vCPUs (AMD EPYC).", "searches for saddles and their ends with a learned potential, and not DFT (237 atoms): 24 s on one shared H100.", "r²SCAN single point in our DFT code, 4 runs (237 atoms): 27 to 44 s each on 16 vCPUs (AMD EPYC, Intel Xeon).", "r²SCAN relaxation of a reaction's end in our DFT code, 9 runs (235 to 237 atoms): 69 to 225 s each on 16 vCPUs (AMD EPYC, Intel Xeon, Intel Xeon Platinum 8259CL).", "search of the reaction's routes with the learned potential PET-MAD (237 atoms): 1,059 s on 16 vCPUs (Intel Xeon).", "r²SCAN elastic band in our DFT code (237 atoms): 1,240 s on 16 vCPUs (Intel Xeon).", "HSE06 relaxation in our DFT code (236 atoms): 245 s on 16 vCPUs (AMD EPYC).", "HSE06 single point with a search for lower states in our DFT code (236 atoms): 29 s on one H200.", "HSE06 relaxation of a reaction's end in our DFT code, 2 runs (237 atoms): 499 to 531 s each on 16 vCPUs (AMD EPYC 9755, Intel Xeon).", "HSE06 elastic band in our DFT code (237 atoms): 2,763 s on 32 vCPUs (Intel Xeon).", "HSE06 single point with a search for lower states in our DFT code, 4 runs (235 to 237 atoms): 29 to 36 s each on one H100.", "HSE06 relaxation of a reaction's end in our DFT code (235 atoms): 22 s on one H100.", "HISS single point with a search for lower states in our DFT code, 4 runs (235 to 237 atoms): 44 to 71 s each on one H100.", "HISS single point with a search for lower states in our DFT code (236 atoms): 48 s on one H200.", "RPBE single point with a search for lower states in our DFT code, 5 runs (235 to 237 atoms): 75 to 209 s each on 16 vCPUs (AMD EPYC, Intel Xeon).", "r²SCAN+rVV10 single point with a search for lower states in our DFT code, 5 runs (235 to 237 atoms): 82 to 503 s each on 16 vCPUs (AMD EPYC, Intel Xeon).", "r²SCAN displacements of hydrogen in our DFT code, 3 runs (237 atoms): 242 to 550 s each on 16 vCPUs (AMD EPYC, Intel Xeon)."]}